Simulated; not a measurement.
{"formula": "RbBr", "space_group": "Fm-3m", "property": "relaxed structure and ground state", "method": {"name": "PBEsol", "program": "dft", "in_general": "The crystal is relaxed with density functional theory in a plane-wave PAW code, using PBEsol, a GGA functional, with spin. DFT starts from a learned potential's guess (PET-MAD or PET-OMat) where that lies near the starting structure, and from the starting structure too where the guess goes far. A few collinear magnetic orders are tried wherever a moment survives, and the relaxation keeps the starting symmetry unless such an order lowers it. All this is at 0 K, for perfectly ordered crystals, without zero-point energy, spin–orbit coupling, a Hubbard U or long-range dispersion forces."}, "values": {"volume_Å3_per_atom": 40.09, "density_g_per_cm3": 3.43, "formation_energy_eV_per_atom": -1.743, "band_gap_eV": 4.22, "least_direct_gap_eV": 4.22, "magnetic_order": "none"}, "structure": {"cell": {"a": 6.845}, "sites": [["Rb", "4a", 0, 0, 0], ["Br", "4b", 0.5, 0.5, 0.5]], "relaxed_in": "PBEsol", "starting_structure": "a measured one from the Crystallography Open Database", "before_relaxation": {"space_group": "Fm-3m", "cell": {"a": 6.877}, "sites": [["Rb", "4a", 0, 0, 0], ["Br", "4b", 0.5, 0.5, 0.5]]}}, "measured": ["Measured at an unlisted temperature: a = 6.877 Å (source paper unknown; COD 9009737). That cell is probably in the old kX units, and so may be 0.2% too short. The relaxed volume is 1.4% smaller.", "That cell is probably in kX units, and so 0.2% too short, which makes its volume 0.6% too small."], "notes_on_the_results": {"notes": ["Relaxed RbBr: space group Fm-3m, 2 atoms in the primitive cell, 40.09 Å³ per atom, 3.43 g/cm³", "Neighbours: Rb has 6 Br at 3.42 Å [RbBr₆ octahedron]. Br has 6 Rb at 3.42 Å.", "Formation energy: −1.743 eV per atom, from bcc Rb (space group Im-3m) and solid Br₂ (space group Cmce).", "Magnetism: no moments survive from a start with parallel spins.", "Band gap (PBEsol): 4.22 eV, direct, at Γ."]}, "run_times": {"this_calculation": ["PBEsol single point (2 atoms, 5×5×5 k-mesh, spin-polarised): 1 s on 4 vCPUs (Intel Xeon).", "PBEsol relaxation, 2 runs (2 atoms): 2 s (5×5×5 k-mesh, 5 steps) and 2 s (8×8×8 k-mesh, 2 steps) on 4 vCPUs (Intel Xeon).", "PBEsol single point with band energies, 2 runs (2 atoms, 5×5×5 k-mesh): 1 s (bands at 47 k-points) and 1 s (bands at 2 k-points) on 4 vCPUs (Intel Xeon).", "Together these used 28 vCPU-seconds."]}}